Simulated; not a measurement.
{"material": "Au(001) on Sc-ended ScB₂(11−21) (aluminium diboride structure)", "family": "metal films on borides", "design": {"metal": "Au(001)", "substrate": "ScB2(11-21):Sc"}, "interface": "Au(001) on Sc-ended ScB₂(11−21) (aluminium diboride structure)", "metal_structure": "fcc", "model": "A clean film on a clean face, at 0 K. It is strained to a common cell with at least six of its atoms to a layer, and never to a smaller one or a multiple of that, even where the two lattices match, so it usually meets the face at many different sites. The work of adhesion is the work to part them, or twice the metal's surface energy if that is less. The contact angle follows from it by the Young–Dupré equation.", "method": "r²SCAN+rVV10 with PAW at 450 eV, in the DFT code. The learned potential PET-MAD searched for the face's reconstruction and the film's placing, and DFT relaxed the lowest that it found, with the ceramic's lower half held and the film's outer layers rigid. There is no dipole correction. Each material's crystal and surface energy, and an insulator's band edges, were calculated once beforehand, and aren't among this design's timed runs.", "check_against_measurements": {"summary": "The work of adhesion was compared with published wetting, mostly read at second hand (Samsonov 1973, Passerone 2006 and 2007, and others). Nearly all is of liquid drops, whose works were divided by 0.78, the median ratio of the liquids' measured tensions to the calculated surface energies. On 18 pairs, changes were 1.21 J/m² off, against 1.36 for predicting none. All 18 were calculated to wet fully, though 13 were measured at over 90°, perhaps on oxidised faces. Each value is then twice the metal's surface energy, whatever the substrate. With one disputed pair, Cu on TiB₂, the method is no better than predicting no change. The height is unchecked. Those pairs are all on TiB₂, ZrB₂ and HfB₂, so the other borides are unchecked, as are films of Sb, Bi and compounds.", "properties": {"work of adhesion": {"bar": "missed, with an error in a change of 1.21 J/m² where at most 0.45 was allowed, and 55% of signs right where 80% were needed", "least_change_taken_as_resolved": "1.3 J/m²"}}}, "known_limit": "The work to part is the strained film's, while the metal's surface energy is the unstrained one. The contact angle, the cap on the work of adhesion and any interface energy therefore mix the two, and may be biased where the strain changes the film's area by over 5%, as it does in this cell. The size of that bias wasn't calculated.", "warnings": ["This face's ending names its highest atoms, or an ionic crystal's highest cation, which needn't make up its whole outer plane."], "caution": "Some of these results are doubtful; see the notes after them.", "work_of_adhesion_J_per_m2": 2.79, "work_to_part_J_per_m2": 2.81, "work_to_part_before_sides_relax_J_per_m2": 3.5, "work_to_part_by_PET_MAD_J_per_m2": 2.2, "given_back_as_sides_relax_J_per_m2": {"film": 0.65, "ceramic": 0.03}, "contact_angle_degrees": 0, "metal_surface_energy_J_per_m2": 1.39, "ceramic_surface_energy_mean_of_both_faces_J_per_m2": 3.21, "first_layer_above_highest_ceramic_atom_angstrom": 1.54, "first_layer_to_nearest_ceramic_atom": {"Au–B": {"least_angstrom": 2.28, "mean_angstrom": 2.72, "film_atoms": 8, "film_atoms_near_the_least": 5, "near_means_within_angstrom": 0.35}, "Au–Sc": {"least_angstrom": 2.6, "mean_angstrom": 2.74, "film_atoms": 8, "film_atoms_near_the_least": 7, "near_means_within_angstrom": 0.35}}, "in_the_top_angstrom_of_a_cell_of_the_bare_face": "1 Sc and 2 B", "area_angstrom2": 62.8, "film_principal_strains": [-0.0054, -0.0605], "angle_as_laid_between_film_shortest_in_plane_bond_and_face_shortest_repeat_degrees": 11.4, "k_mesh": [4, 3, 1], "crystals": ["ScB₂ is indexed in P6/mmm, with a = 3.139 Å, c = 3.518 Å, as DFT relaxed it. It started from the Crystallography Open Database's entry 1510831, which PET-MAD relaxed first."], "structure_relaxed_by_PET_MAD": {"cell_angstrom": [[6.294, 4.443, 0.0], [-7.85, 4.443, 0.0], [0.0, 0.0, 27.151]], "elements": ["B", "B", "B", "B", "B", "B", "Sc", "Sc", "Sc", "B", "B", "B", "B", "B", "B", "Sc", "Sc", "Sc", "B", "B", "B", "B", "B", "B", "Sc", "Sc", "Sc", "B", "B", "B", "B", "B", "B", "Sc", "Sc", "Sc", "B", "B", "B", "B", "B", "B", "Sc", "Sc", "Sc", "B", "B", "B", "B", "B", "B", "Sc", "Sc", "Sc", "Au", "Au", "Au", "Au", "Au", "Au", "Au", "Au", "Au", "Au", "Au", "Au", "Au", "Au", "Au", "Au", "Au", "Au", "Au", "Au", "Au", "Au", "Au", "Au", "Au", "Au", "Au", "Au", "Au", "Au", "Au", "Au"], "positions_angstrom": [[0.465, 4.597, 5.5], [-4.25, 4.597, 5.5], [5.18, 4.597, 5.5], [-1.785, 7.785, 5.5], [1.35, 3.343, 5.5], [-3.365, 3.343, 5.5], [-2.002, 5.244, 5.827], [1.134, 0.801, 5.827], [2.713, 5.244, 5.827], [-0.781, 7.199, 6.68], [2.354, 2.756, 6.68], [-2.361, 2.756, 6.68], [0.249, 5.739, 6.68], [-4.466, 5.739, 6.68], [-1.33, 1.297, 6.68], [-4.752, 3.302, 7.423], [4.678, 3.302, 7.423], [-0.037, 3.302, 7.423], [1.326, 5.36, 8.109], [-3.388, 5.36, 8.109], [-0.253, 0.918, 8.109], [-0.777, 8.341, 8.108], [2.359, 3.898, 8.108], [-2.356, 3.898, 8.108], [-1.045, 5.918, 8.812], [2.09, 1.475, 8.812], [3.67, 5.918, 8.812], [-6.033, 3.498, 9.561], [3.395, 3.504, 9.535], [-1.316, 3.509, 9.545], [1.298, 6.474, 9.563], [-3.406, 6.471, 9.547], [-0.277, 2.027, 9.537], [-3.672, 4.067, 10.255], [-2.082, 8.51, 10.228], [1.048, 4.078, 10.225], [-2.372, 6.094, 11.0], [0.762, 1.627, 10.988], [2.32, 6.08, 11.013], [-1.326, 4.612, 11.0], [-6.062, 4.598, 11.012], [3.365, 4.619, 10.99], [-0.038, 6.633, 11.788], [3.112, 2.219, 11.686], [-1.586, 2.194, 11.684], [-4.979, 4.206, 12.324], [4.457, 4.198, 12.232], [-0.228, 4.162, 12.313], [-3.977, 2.792, 12.325], [-2.427, 7.282, 12.315], [0.733, 2.801, 12.223], [-2.669, 4.78, 13.104], [0.47, 0.425, 13.189], [2.128, 4.744, 13.187], [-1.745, 7.056, 14.49], [1.286, 10.342, 14.364], [-1.329, 11.201, 15.154], [-3.959, 11.091, 14.356], [1.168, 7.483, 14.37], [-3.993, 8.344, 15.126], [-1.772, 13.75, 14.49], [3.522, 9.152, 15.787], [-0.683, 6.18, 17.274], [1.818, 7.922, 17.371], [-0.622, 8.851, 16.362], [-3.2, 9.527, 17.447], [-6.002, 9.755, 16.352], [2.769, 11.132, 17.449], [0.066, 11.568, 17.458], [-2.726, 12.223, 17.46], [-2.073, 7.704, 19.601], [1.074, 9.926, 19.601], [-1.675, 10.481, 19.601], [-4.425, 11.036, 19.601], [0.676, 7.149, 19.601], [-4.822, 8.26, 19.601], [-1.277, 13.257, 19.601], [3.824, 9.37, 19.601], [-0.897, 6.038, 21.651], [2.25, 8.26, 21.651], [-0.499, 8.815, 21.651], [-3.249, 9.37, 21.651], [-5.998, 9.925, 21.651], [2.648, 11.036, 21.651], [-0.102, 11.591, 21.651], [-2.851, 12.147, 21.651]]}, "structure_relaxed_by_DFT": {"cell_angstrom": [[6.294, 4.443, 0.0], [-7.85, 4.443, 0.0], [0.0, 0.0, 27.151]], "elements": ["B", "B", "B", "B", "B", "B", "Sc", "Sc", "Sc", "B", "B", "B", "B", "B", "B", "Sc", "Sc", "Sc", "B", "B", "B", "B", "B", "B", "Sc", "Sc", "Sc", "B", "B", "B", "B", "B", "B", "Sc", "Sc", "Sc", "B", "B", "B", "B", "B", "B", "Sc", "Sc", "Sc", "B", "B", "B", "B", "B", "B", "Sc", "Sc", "Sc", "Au", "Au", "Au", "Au", "Au", "Au", "Au", "Au", "Au", "Au", "Au", "Au", "Au", "Au", "Au", "Au", "Au", "Au", "Au", "Au", "Au", "Au", "Au", "Au", "Au", "Au", "Au", "Au", "Au", "Au", "Au", "Au"], "positions_angstrom": [[0.465, 4.597, 5.5], [-4.25, 4.597, 5.5], [5.18, 4.597, 5.5], [-1.785, 7.785, 5.5], [1.35, 3.343, 5.5], [-3.365, 3.343, 5.5], [-2.002, 5.244, 5.827], [1.134, 0.801, 5.827], [2.713, 5.244, 5.827], [-0.781, 7.199, 6.68], [2.354, 2.756, 6.68], [-2.361, 2.756, 6.68], [0.249, 5.739, 6.68], [-4.466, 5.739, 6.68], [-1.33, 1.297, 6.68], [-4.752, 3.302, 7.423], [4.678, 3.302, 7.423], [-0.037, 3.302, 7.423], [1.326, 5.36, 8.109], [-3.388, 5.36, 8.109], [-0.253, 0.918, 8.109], [-0.777, 8.341, 8.108], [2.359, 3.898, 8.108], [-2.356, 3.898, 8.108], [-1.045, 5.918, 8.812], [2.09, 1.475, 8.812], [3.67, 5.918, 8.812], [-6.042, 3.498, 9.527], [3.393, 3.5, 9.542], [-1.319, 3.499, 9.541], [1.296, 6.463, 9.53], [-3.415, 6.469, 9.535], [-0.282, 2.026, 9.544], [-3.665, 4.065, 10.225], [-2.09, 8.516, 10.243], [1.052, 4.064, 10.251], [-2.368, 6.08, 10.984], [0.759, 1.641, 10.999], [2.343, 6.077, 10.984], [-1.334, 4.614, 10.991], [-6.052, 4.611, 10.969], [3.381, 4.61, 11.002], [-0.016, 6.642, 11.718], [3.12, 2.212, 11.718], [-1.586, 2.198, 11.745], [-4.941, 4.204, 12.216], [4.48, 4.184, 12.296], [-0.23, 4.22, 12.278], [-3.958, 2.82, 12.236], [-2.37, 7.254, 12.264], [0.726, 2.81, 12.308], [-2.672, 4.794, 13.088], [0.602, 0.348, 13.108], [2.108, 4.866, 13.132], [-1.664, 7.047, 14.428], [1.483, 10.494, 14.56], [-1.048, 11.332, 14.645], [-3.885, 11.319, 14.594], [1.249, 7.619, 14.28], [-3.679, 8.683, 14.617], [-1.744, 13.833, 14.455], [3.572, 9.28, 15.837], [-0.625, 6.245, 17.091], [1.745, 7.82, 17.007], [-0.692, 8.966, 16.187], [-3.237, 9.651, 17.188], [-5.888, 9.615, 16.189], [2.782, 11.4, 17.151], [0.079, 11.484, 17.195], [-2.536, 12.254, 17.152], [-2.018, 7.766, 19.317], [1.129, 9.987, 19.317], [-1.621, 10.542, 19.317], [-4.37, 11.098, 19.317], [0.731, 7.21, 19.317], [-4.768, 8.321, 19.317], [-1.223, 13.319, 19.317], [3.878, 9.432, 19.317], [-0.842, 6.1, 21.367], [2.305, 8.321, 21.367], [-0.445, 8.876, 21.367], [-3.194, 9.432, 21.367], [-5.944, 9.987, 21.367], [2.702, 11.098, 21.367], [-0.047, 11.653, 21.367], [-2.796, 12.208, 21.367]]}, "work_of_adhesion_is_capped": "The calculated work to part is larger than the metal's own work of cohesion, so the work of adhesion is the latter. The work to part is the interface's, and a margin of under about 0.1 J/m² doesn't settle which would break first.", "notes_on_the_results": {"warnings": ["The first layer's atoms have moved sideways against one another by 0.7 Å in rms, so that layer has turned or rearranged under the rest of the film, and the results are for that structure. In PET-MAD this placing takes 2.20 J/m² to part, against a median of 2.20 for all 16."]}, "run_times": ["search of a film's placings with PET-MAD (86 atoms): 99 s on 16 vCPUs (AMD EPYC).", "r²SCAN+rVV10 relaxation of a slab, 5 runs (32 to 86 atoms): 32 to 737 s each on 16 vCPUs (AMD EPYC)."]}